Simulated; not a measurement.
{"formula": "DyMoB4", "space_group": "Pbam", "property": "surface energy and band edges", "of": {"face": "(1 0 0)", "termination": "B (out of DyMoB), with B at 0.48 Å, DyMoB (out of DyMoB2) at 1.46 Å and B at 2.06 Å beneath it as cut"}, "method": {"name": "r²SCAN on a slab, with HSE06 for the band edges that are marked so", "program": "our DFT code", "known_error": "In our tests on ten faces, ionisation energies were on average 0.4 eV off in HSE06 and 0.8 in r²SCAN, and up to 1.1 and 1.7 too low (MgO), and seven faces' affinities 0.3 and 0.4 eV off on average, and up to 0.9 and 1.2; the surface energy is untested."}, "notes": ["The band edges given are the crystal's own.", "Broken B–B bonds may be left dangling, and a face that rebonds can have a far lower energy and other band edges.", "The surface stress is rough: in our test on one face of a metal, it went from 0.8 to 1.9 N/m with the mesh and the thickness.", "The cut isn't flat, but goes round some atoms.", "The band edges leave out the 4f levels of Dy, which may really lie in the gap and set the ionisation energy or the affinity.", "The slab is bare and stoichiometric. A learned potential (PET-OMat) chose its cut and starting positions, from which r²SCAN relaxed it, with its middle held. A reconstruction may have been missed.", "The remaining notes are on the crystal's structure and ground state.", "Dy is calculated as trivalent, with its 4f electrons held in the core, so their moment and levels are left out. Its PAW file is pslibrary's, regenerated with an added f projector that was set by agreement with VASP.", "In an intermetallic compound, boride, carbide or silicide of a transition metal, the gap in r²SCAN can be too wide as well as too narrow."], "caution": "Some of these results are doubtful; see the notes after them.", "values": {"surface_energy_J_per_m2": 2.91, "ionisation_energy_eV": 4.47, "electron_affinity_eV": 4.18, "ionisation_energy_hse06_eV": 4.64, "electron_affinity_hse06_eV": 4.15, "work_function_eV": 4.32, "gap_at_face_eV": 0.0, "tensile_surface_stress_averaged_over_directions_N_per_m": 0.8, "outer_atoms_move_out_from_slab_middle_A": {"B": -0.28}}, "structure": {"cell": {"a": 6.015, "b": 11.622, "c": 3.62}, "sites": [["Dy", "4g", 0.1272, 0.1495, 0], ["Mo", "4g", 0.1287, 0.4169, 0], ["B", "4h", 0.0241, 0.6934, 0.5], ["B", "4h", 0.1139, 0.5474, 0.5], ["B", "4h", 0.1337, 0.9681, 0.5], ["B", "4h", 0.2139, 0.814, 0.5]], "relaxed_in": "r²SCAN", "starting_structure": "a calculated one from the Materials Project", "slab": {"atoms": 72, "thickness_A": 18.0, "surface_cell": {"a": 3.62, "b": 11.62, "gamma": 90.0}}}, "ground_state": {"method": "r²SCAN", "program": "our DFT code", "energy_above_hull_meV_per_atom": 0, "magnetic_order_without_4f_moments": "none"}, "notes_on_the_results": {"notes": ["The face has states of its own at the Fermi level. Moments or a larger reconstruction could open a gap and lower the energy.", "HSE06 was run on a mesh that is coarse for a slab with no gap, so its band edges are less sure.", "The cut breaks 47.5 Dy–B (2.67 to 2.82 Å), 14.3 Dy–Mo (3.08 to 3.11 Å) and 9.5 B–B (1.77 to 1.81 Å) bonds per nm², for the two new faces together."]}, "run_times": {"this_property": ["The learned potential PET-OMat, first guess at the structure, which DFT may not use (24 atoms): 9 s on 4 vCPUs (AMD EPYC).", "The learned potential PET-OMat, screening and relaxations of candidate slabs, 3 runs (at most 128 atoms): from 58 s (1 face) to 3.2 min (14 faces) on 16 vCPUs, summing to 5.2 min.", "Our DFT code, r²SCAN relaxation in a fixed cell, 9 runs (cell with vacuum): from 20 s (24 atoms, 60 k-points, 4 steps) to 4.1 min (192 atoms, 12 k-points, 7 steps) on 16 vCPUs (AMD EPYC), summing to 12 min.", "Our DFT code, r²SCAN single point, 11 runs: from 20 s (48 atoms, 12 k-points, cell with vacuum) to 6.0 min (192 atoms, 30 k-points, cell with vacuum) on 16 vCPUs (AMD EPYC), summing to 16 min.", "Our DFT code, r²SCAN single point (24 atoms, 24 k-points, cell with vacuum): 31 s on 4 vCPUs (AMD EPYC).", "Our DFT code, HSE06 single point with band energies, 3 runs (24 atoms, 64 k-points): from 4.2 min (bands at 6 k-points) to 7.2 min (bands at 8 k-points) on 16 vCPUs (AMD EPYC), summing to 17 min.", "Our DFT code, r²SCAN single point with band energies, 2 runs (24 atoms, bands at 1 k-point): 16 s (72 k-points) and 17 s (64 k-points) on 4 vCPUs (AMD EPYC).", "Our DFT code, HSE06 single point, unfinished (120 atoms, 6 k-points, cell with vacuum): 5.0 h on 32 vCPUs (AMD EPYC).", "Our DFT code, HSE06 single point, 2 runs (cell with vacuum): 5.3 min (24 atoms, 24 k-points) and 27 min (48 atoms, 12 k-points) on 16 vCPUs (AMD EPYC).", "Together these used 182 vCPU-hours.", "These runs were for 3 cuts of its faces together."]}}